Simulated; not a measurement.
{"material": "amorphous Dy₀.₇Ga₀.₃O₁.₅ on GaN", "family": "amorphous insulators on GaN and silicon carbide", "design": {"channel": "GaN", "host": "Dy", "guest": "Ga", "share": 0.3, "nitrogen": 0}, "what": "one periodic stack of amorphous Dy₀.₇Ga₀.₃O₁.₅ and GaN(0001), with two interfaces", "formula": "Dy31Ga133H18N120O75", "method": "Quenched from the melt with the learned potential PET-MAD, and partly relaxed in r²SCAN (our DFT code) with the channel's inner planes held. The barriers use this stack's line-up, HSE06 edges for the channel, and dielectric-dependent PBE0 edges for the vibrating glass. The channel is two mirrored halves, whose backs are capped with hydrogen and face each other across a gap.", "check_against_measurements": {"summary": "Barriers for holes were compared with 18 photoemission values from three groups, mostly of simple oxides on GaN. A change of insulator within one group's values was 0.63 eV off, against 1.03 eV for predicting no change, but among the metal oxides alone it was hardly better than predicting no change. Barriers for electrons failed the same check (1.6 eV off, no better than no change), and oxynitrides, the interface's own dipole and the other properties are unchecked.", "properties": {"barrier for holes": {"bar": "missed, with an error in a change of 0.63 eV, where 0.5 was allowed and predicting no change gives 1.03", "least_change_taken_as_resolved": "0.65 eV"}}, "failed": {"barrier for electrons": "an error in a change of 1.63 eV, against a bar of 0.50 and 1.60 for predicting no change"}}, "caveats": ["The learned potential treated Dy as Y. DFT has Dy with its 4f shell in the core, so the edges leave out any 4f levels.", "The hybrid's gaps of these glasses can miss those of real films by about 2 eV either way. Silica's is 9.9 eV against a measured 8.9 (Afanas'ev and Stesmans, 2000), and MgO's barriers on GaN are 2.3 eV for holes and 0.1 for electrons, against a measured 1.2 and 2.8 (Supardan and colleagues, 2019)."], "caution": "Some of these results are doubtful; see the notes after them.", "quench_ps": 13.8, "barriers_ev": {"electrons": 1.28, "holes": 1.037}, "r2scan_gap_at_one_k_point_ev": 2.033, "largest_force_left_ev_angstrom": 0.053, "structure_from_learned_potential": {"lattice_angstrom": [[9.567, 5.524, 0.0], [-9.567, 5.524, 0.0], [0.0, 0.0, 47.655]], "sites_fractional": [["Ga", 0.0065, 0.5054, 0.5879], ["Ga", 0.1683, 0.8349, 0.5881], ["Ga", 0.0008, 0.0011, 0.5803], ["Ga", 0.1727, 0.3412, 0.5889], ["Ga", 0.3395, 0.675, 0.5893], ["Ga", 0.3343, 0.1657, 0.5914], ["Ga", 0.5014, 0.4997, 0.5907], ["Ga", 0.6668, 0.8315, 0.586], ["Ga", 0.513, 0.0029, 0.5893], ["Ga", 0.6673, 0.3347, 0.5894], ["Ga", 0.8333, 0.6664, 0.5887], ["Ga", 0.8389, 0.1768, 0.5893], ["N", 0.1702, 0.6704, 0.5746], ["N", 0.34, 0.0024, 0.5767], ["N", 0.1694, 0.1693, 0.5755], ["N", 0.3396, 0.5063, 0.5758], ["N", 0.5041, 0.8358, 0.5738], ["N", 0.4989, 0.3323, 0.5764], ["N", 0.6673, 0.6636, 0.5746], ["N", 0.8354, 0.0065, 0.5752], ["N", 0.6723, 0.1717, 0.575], ["N", 0.8359, 0.5015, 0.5756], ["N", 0.9998, 0.8334, 0.5744], ["N", 0.005, 0.3375, 0.575], ["Ga", 0.1674, 0.6667, 0.5341], ["Ga", 0.335, 0.0009, 0.5352], ["Ga", 0.1699, 0.1695, 0.5337], ["Ga", 0.3353, 0.5018, 0.5348], ["Ga", 0.4993, 0.8334, 0.5337], ["Ga", 0.5001, 0.3335, 0.5351], ["Ga", 0.6661, 0.665, 0.5341], ["Ga", 0.8316, 0.0013, 0.5333], ["Ga", 0.6669, 0.1673, 0.5344], ["Ga", 0.8333, 0.4995, 0.5345], ["Ga", 0.9998, 0.8309, 0.5331], ["Ga", 0.0006, 0.3338, 0.5343], ["N", 0.0, 0.5, 0.5208], ["N", 0.1667, 0.8333, 0.5208], ["N", 0.0, 0.0, 0.5208], ["N", 0.1667, 0.3333, 0.5208], ["N", 0.3333, 0.6667, 0.5208], ["N", 0.3333, 0.1667, 0.5208], ["N", 0.5, 0.5, 0.5208], ["N", 0.6667, 0.8333, 0.5208], ["N", 0.5, 0.0, 0.5208], ["N", 0.6667, 0.3333, 0.5208], ["N", 0.8333, 0.6667, 0.5208], ["N", 0.8333, 0.1667, 0.5208], ["Ga", 0.0, 0.5, 0.4798], ["Ga", 0.1667, 0.8333, 0.4798], ["Ga", 0.0, 0.0, 0.4798], ["Ga", 0.1667, 0.3333, 0.4798], ["Ga", 0.3333, 0.6667, 0.4798], ["Ga", 0.3333, 0.1667, 0.4798], ["Ga", 0.5, 0.5, 0.4798], ["Ga", 0.6667, 0.8333, 0.4798], ["Ga", 0.5, 0.0, 0.4798], ["Ga", 0.6667, 0.3333, 0.4798], ["Ga", 0.8333, 0.6667, 0.4798], ["Ga", 0.8333, 0.1667, 0.4798], ["N", 0.1667, 0.6667, 0.4663], ["N", 0.3333, 1.0, 0.4663], ["N", 0.1667, 0.1667, 0.4663], ["N", 0.3333, 0.5, 0.4663], ["N", 0.5, 0.8333, 0.4663], ["N", 0.5, 0.3333, 0.4663], ["N", 0.6667, 0.6667, 0.4663], ["N", 0.8333, 1.0, 0.4663], ["N", 0.6667, 0.1667, 0.4663], ["N", 0.8333, 0.5, 0.4663], ["N", 0.0, 0.8333, 0.4663], ["N", 1.0, 0.3333, 0.4663], ["Ga", 0.1667, 0.6667, 0.4253], ["Ga", 0.3333, 1.0, 0.4253], ["Ga", 0.1667, 0.1667, 0.4253], ["Ga", 0.3333, 0.5, 0.4253], ["Ga", 0.5, 0.8333, 0.4253], ["Ga", 0.5, 0.3333, 0.4253], ["Ga", 0.6667, 0.6667, 0.4253], ["Ga", 0.8333, 1.0, 0.4253], ["Ga", 0.6667, 0.1667, 0.4253], ["Ga", 0.8333, 0.5, 0.4253], ["Ga", 0.0, 0.8333, 0.4253], ["Ga", 1.0, 0.3333, 0.4253], ["N", 0.0, 0.5, 0.4118], ["N", 0.1667, 0.8333, 0.4118], ["N", 0.0, 0.0, 0.4118], ["N", 0.1667, 0.3333, 0.4118], ["N", 0.3333, 0.6667, 0.4118], ["N", 0.3333, 0.1667, 0.4118], ["N", 0.5, 0.5, 0.4118], ["N", 0.6667, 0.8333, 0.4118], ["N", 0.5, 0.0, 0.4118], ["N", 0.6667, 0.3333, 0.4118], ["N", 0.8333, 0.6667, 0.4118], ["N", 0.8333, 0.1667, 0.4118], ["Ga", 0.0, 0.5, 0.3708], ["Ga", 0.1667, 0.8333, 0.3708], ["Ga", 0.0, 0.0, 0.3708], ["Ga", 0.1667, 0.3333, 0.3708], ["Ga", 0.3333, 0.6667, 0.3708], ["Ga", 0.3333, 0.1667, 0.3708], ["Ga", 0.5, 0.5, 0.3708], ["Ga", 0.6667, 0.8333, 0.3708], ["Ga", 0.5, 0.0, 0.3708], ["Ga", 0.6667, 0.3333, 0.3708], ["Ga", 0.8333, 0.6667, 0.3708], ["Ga", 0.8333, 0.1667, 0.3708], ["N", 0.1667, 0.6667, 0.3573], ["N", 0.3333, 1.0, 0.3573], ["N", 0.1667, 0.1667, 0.3573], ["N", 0.3333, 0.5, 0.3573], ["N", 0.5, 0.8333, 0.3573], ["N", 0.5, 0.3333, 0.3573], ["N", 0.6667, 0.6667, 0.3573], ["N", 0.8333, 1.0, 0.3573], ["N", 0.6667, 0.1667, 0.3573], ["N", 0.8333, 0.5, 0.3573], ["N", 0.0, 0.8333, 0.3573], ["N", 1.0, 0.3333, 0.3573], ["H", 0.3333, 1.0, 0.3359], ["H", 0.1667, 0.1667, 0.3359], ["H", 0.3333, 0.5, 0.3359], ["H", 0.5, 0.8333, 0.3359], ["H", 0.6667, 0.6667, 0.3359], ["H", 0.6667, 0.1667, 0.3359], ["H", 0.8333, 0.5, 0.3359], ["H", 0.0, 0.8333, 0.3359], ["H", 1.0, 0.3333, 0.3359], ["Ga", 0.0004, 0.495, 0.0027], ["Ga", 0.1695, 0.8329, 0.9995], ["Ga", 0.0045, 0.9974, 0.9997], ["Ga", 0.1644, 0.3273, 0.9983], ["Ga", 0.3352, 0.6676, 0.0014], ["Ga", 0.3341, 0.1671, 0.0011], ["Ga", 0.5019, 0.5025, 0.997], ["Ga", 0.6703, 0.8344, 0.9983], ["Ga", 0.5018, 0.0005, 0.0029], ["Ga", 0.6649, 0.3327, 0.0008], ["Ga", 0.84, 0.6651, 0.9973], ["Ga", 0.8352, 0.1667, 0.9995], ["N", 0.1674, 0.6656, 0.0139], ["N", 0.3341, 0.9992, 0.0143], ["N", 0.1674, 0.1647, 0.0137], ["N", 0.334, 0.498, 0.0124], ["N", 0.5046, 0.8338, 0.0139], ["N", 0.5011, 0.3368, 0.013], ["N", 0.6716, 0.668, 0.0112], ["N", 0.8361, 0.0001, 0.0123], ["N", 0.6699, 0.1685, 0.0138], ["N", 0.8319, 0.4975, 0.0137], ["N", 0.0011, 0.8299, 0.0132], ["N", 0.0008, 0.328, 0.0142], ["Ga", 0.167, 0.6672, 0.0547], ["Ga", 0.3327, 0.9997, 0.0549], ["Ga", 0.1664, 0.1666, 0.0543], ["Ga", 0.3335, 0.4989, 0.0537], ["Ga", 0.5012, 0.8331, 0.0547], ["Ga", 0.5002, 0.3345, 0.0542], ["Ga", 0.6675, 0.6667, 0.0531], ["Ga", 0.8337, 0.9999, 0.0538], ["Ga", 0.668, 0.1676, 0.0548], ["Ga", 0.8329, 0.5004, 0.0545], ["Ga", 0.9997, 0.8324, 0.054], ["Ga", 0.0005, 0.332, 0.0547], ["N", 0.0, 0.5, 0.0679], ["N", 0.1667, 0.8333, 0.0679], ["N", 0.0, 0.0, 0.0679], ["N", 0.1667, 0.3333, 0.0679], ["N", 0.3333, 0.6667, 0.0679], ["N", 0.3333, 0.1667, 0.0679], ["N", 0.5, 0.5, 0.0679], ["N", 0.6667, 0.8333, 0.0679], ["N", 0.5, 0.0, 0.0679], ["N", 0.6667, 0.3333, 0.0679], ["N", 0.8333, 0.6667, 0.0679], ["N", 0.8333, 0.1667, 0.0679], ["Ga", 0.0, 0.5, 0.109], ["Ga", 0.1667, 0.8333, 0.109], ["Ga", 0.0, 0.0, 0.109], ["Ga", 0.1667, 0.3333, 0.109], ["Ga", 0.3333, 0.6667, 0.109], ["Ga", 0.3333, 0.1667, 0.109], ["Ga", 0.5, 0.5, 0.109], ["Ga", 0.6667, 0.8333, 0.109], ["Ga", 0.5, 0.0, 0.109], ["Ga", 0.6667, 0.3333, 0.109], ["Ga", 0.8333, 0.6667, 0.109], ["Ga", 0.8333, 0.1667, 0.109], ["N", 0.1667, 0.6667, 0.1224], ["N", 0.3333, 1.0, 0.1224], ["N", 0.1667, 0.1667, 0.1224], ["N", 0.3333, 0.5, 0.1224], ["N", 0.5, 0.8333, 0.1224], ["N", 0.5, 0.3333, 0.1224], ["N", 0.6667, 0.6667, 0.1224], ["N", 0.8333, 1.0, 0.1224], ["N", 0.6667, 0.1667, 0.1224], ["N", 0.8333, 0.5, 0.1224], ["N", 0.0, 0.8333, 0.1224], ["N", 1.0, 0.3333, 0.1224], ["Ga", 0.1667, 0.6667, 0.1635], ["Ga", 0.3333, 1.0, 0.1635], ["Ga", 0.1667, 0.1667, 0.1635], ["Ga", 0.3333, 0.5, 0.1635], ["Ga", 0.5, 0.8333, 0.1635], ["Ga", 0.5, 0.3333, 0.1635], ["Ga", 0.6667, 0.6667, 0.1635], ["Ga", 0.8333, 1.0, 0.1635], ["Ga", 0.6667, 0.1667, 0.1635], ["Ga", 0.8333, 0.5, 0.1635], ["Ga", 0.0, 0.8333, 0.1635], ["Ga", 1.0, 0.3333, 0.1635], ["N", 0.0, 0.5, 0.1769], ["N", 0.1667, 0.8333, 0.1769], ["N", 0.0, 0.0, 0.1769], ["N", 0.1667, 0.3333, 0.1769], ["N", 0.3333, 0.6667, 0.1769], ["N", 0.3333, 0.1667, 0.1769], ["N", 0.5, 0.5, 0.1769], ["N", 0.6667, 0.8333, 0.1769], ["N", 0.5, 0.0, 0.1769], ["N", 0.6667, 0.3333, 0.1769], ["N", 0.8333, 0.6667, 0.1769], ["N", 0.8333, 0.1667, 0.1769], ["Ga", 0.0, 0.5, 0.218], ["Ga", 0.1667, 0.8333, 0.218], ["Ga", 0.0, 0.0, 0.218], ["Ga", 0.1667, 0.3333, 0.218], ["Ga", 0.3333, 0.6667, 0.218], ["Ga", 0.3333, 0.1667, 0.218], ["Ga", 0.5, 0.5, 0.218], ["Ga", 0.6667, 0.8333, 0.218], ["Ga", 0.5, 0.0, 0.218], ["Ga", 0.6667, 0.3333, 0.218], ["Ga", 0.8333, 0.6667, 0.218], ["Ga", 0.8333, 0.1667, 0.218], ["N", 0.1667, 0.6667, 0.2314], ["N", 0.3333, 1.0, 0.2314], ["N", 0.1667, 0.1667, 0.2314], ["N", 0.3333, 0.5, 0.2314], ["N", 0.5, 0.8333, 0.2314], ["N", 0.5, 0.3333, 0.2314], ["N", 0.6667, 0.6667, 0.2314], ["N", 0.8333, 1.0, 0.2314], ["N", 0.6667, 0.1667, 0.2314], ["N", 0.8333, 0.5, 0.2314], ["N", 0.0, 0.8333, 0.2314], ["N", 1.0, 0.3333, 0.2314], ["H", 0.3333, 1.0, 0.2528], ["H", 0.1667, 0.1667, 0.2528], ["H", 0.3333, 0.5, 0.2528], ["H", 0.5, 0.8333, 0.2528], ["H", 0.6667, 0.6667, 0.2528], ["H", 0.6667, 0.1667, 0.2528], ["H", 0.8333, 0.5, 0.2528], ["H", 0.0, 0.8333, 0.2528], ["H", 1.0, 0.3333, 0.2528], ["O", 0.639, 0.4478, 0.8875], ["Dy", 0.7211, 0.9942, 0.653], ["Dy", 0.9509, 0.8447, 0.8791], ["Ga", 0.8584, 0.0684, 0.8579], ["Dy", 0.2093, 0.5324, 0.6551], ["O", 0.9257, 0.0411, 0.7351], ["O", 0.8, 0.8814, 0.8501], ["O", 0.8329, 0.4166, 0.9146], ["Ga", 0.5503, 0.0914, 0.7061], ["O", 0.8564, 0.8608, 0.7818], ["O", 0.1817, 0.3512, 0.6267], ["Dy", 0.9243, 0.2128, 0.7098], ["O", 0.2244, 0.6884, 0.7507], ["O", 0.1004, 0.8154, 0.9026], ["Ga", 0.2495, 0.3743, 0.7037], ["Dy", 0.3929, 0.9326, 0.879], ["Dy", 0.6936, 0.7145, 0.8156], ["O", 0.7053, 0.0905, 0.6928], ["O", 0.1516, 0.3135, 0.736], ["Ga", 0.892, 0.5349, 0.8257], ["O", 0.0051, 0.2454, 0.7846], ["O", 0.3536, 0.6888, 0.9627], ["O", 0.1714, 0.832, 0.9611], ["O", 0.371, 0.3031, 0.8517], ["O", 0.9897, 0.4737, 0.9647], ["Dy", 0.9959, 0.6796, 0.6555], ["O", 0.4764, 0.1002, 0.7946], ["O", 0.51, 0.0073, 0.9635], ["O", 0.5525, 0.4984, 0.8007], ["O", 0.6956, 0.7558, 0.6758], ["O", 0.799, 0.1763, 0.8389], ["Ga", 0.7727, 0.936, 0.7592], ["O", 0.4129, 0.9444, 0.7281], ["Dy", 0.7828, 0.4465, 0.7173], ["O", 0.9272, 0.3814, 0.7322], ["O", 0.5877, 0.2421, 0.7291], ["O", 0.7117, 0.3942, 0.8304], ["O", 0.832, 0.6732, 0.6276], ["Ga", 0.4993, 0.8494, 0.9479], ["O", 0.304, 0.2625, 0.6853], ["Dy", 0.6811, 0.5411, 0.9311], ["O", 0.4782, 0.8392, 0.9101], ["Ga", 0.8396, 0.3527, 0.6425], ["Dy", 0.6263, 0.8125, 0.8839], ["Dy", 0.0245, 0.3387, 0.8245], ["O", 0.202, 0.7178, 0.6767], ["O", 0.1506, 0.8356, 0.626], ["O", 0.8312, 0.1739, 0.9593], ["O", 0.1911, 0.4496, 0.8577], ["Ga", 0.4913, 0.1491, 0.9468], ["O", 0.8544, 0.6416, 0.959], ["O", 0.0384, 0.1628, 0.8453], ["Ga", 0.8342, 0.3334, 0.9471], ["Dy", 0.7237, 0.311, 0.872], ["O", 0.093, 0.328, 0.6799], ["O", 0.6233, 0.4701, 0.6917], ["O", 0.4055, 0.0807, 0.9133], ["Dy", 0.1789, 0.801, 0.7187], ["O", 0.5258, 0.5045, 0.6296], ["O", 0.1577, 0.5549, 0.9124], ["O", 0.7736, 0.7567, 0.9066], ["O", 0.1632, 0.3199, 0.9603], ["Dy", 0.4, 0.1133, 0.7558], ["Ga", 0.6736, 0.6723, 0.6414], ["Dy", 0.8673, 0.019, 0.9356], ["Dy", 0.9875, 0.761, 0.7761], ["O", 0.5374, 0.624, 0.8547], ["O", 0.337, 0.7019, 0.6269], ["O", 0.0414, 0.8388, 0.6874], ["O", 0.5225, 0.8745, 0.8515], ["O", 0.0065, 0.5046, 0.6271], ["O", 0.6879, 0.8282, 0.6235], ["Ga", 0.1293, 0.5631, 0.8754], ["Dy", 0.8813, 0.873, 0.7033], ["O", 0.9539, 0.4764, 0.8573], ["O", 0.3581, 0.5508, 0.689], ["O", 0.9952, 0.5218, 0.7969], ["O", 0.846, 0.1948, 0.6289], ["O", 0.2422, 0.7285, 0.8568], ["Ga", 0.3933, 0.4556, 0.7806], ["Dy", 0.5522, 0.604, 0.7088], ["O", 0.544, 0.9936, 0.6269], ["O", 0.425, 0.5565, 0.748], ["O", 0.0105, 0.9918, 0.9612], ["O", 0.3346, 0.2595, 0.7766], ["Dy", 0.4617, 0.7808, 0.756], ["O", 0.5239, 0.1288, 0.8532], ["Dy", 0.4955, 0.3035, 0.6597], ["O", 0.315, 0.1649, 0.6295], ["Dy", 0.3649, 0.6475, 0.8336], ["O", 0.8991, 0.7034, 0.8222], ["O", 0.3718, 0.4328, 0.9018], ["O", 0.6737, 0.3304, 0.6283], ["Dy", 0.1808, 0.0006, 0.9344], ["O", 0.16, 0.9517, 0.7552], ["Dy", 0.6027, 0.0267, 0.8165], ["Dy", 0.3435, 0.9004, 0.6484], ["O", 0.6687, 0.8623, 0.9589], ["O", 0.4503, 0.0905, 0.6752], ["O", 0.9266, 0.041, 0.6732], ["Dy", 0.1948, 0.2613, 0.8771], ["O", 0.5201, 0.7612, 0.7999], ["O", 0.9123, 0.6674, 0.736], ["O", 0.5083, 0.5158, 0.9581], ["O", 0.7889, 0.0438, 0.8939], ["Dy", 0.0473, 0.6477, 0.9354], ["Dy", 0.3019, 0.4971, 0.9384], ["Dy", 0.4947, 0.2788, 0.8192], ["O", 0.6549, 0.3129, 0.9597], ["Dy", 0.1013, 0.1441, 0.7663], ["O", 0.8727, 0.4479, 0.6756], ["Dy", 0.1378, 0.1774, 0.6541], ["Dy", 0.0984, 0.4653, 0.7622], ["O", 0.0601, 0.0522, 0.9011], ["Ga", 0.4938, 0.458, 0.8729], ["O", 0.2578, 0.4856, 0.7987], ["O", 0.6564, 0.9951, 0.771], ["O", 0.3457, 0.1597, 0.9628], ["O", 0.6643, 0.8035, 0.732]]}, "structure_after_r2scan": {"lattice_angstrom": [[9.567, 5.524, 0.0], [-9.567, 5.524, 0.0], [0.0, 0.0, 47.655]], "sites_fractional": [["Ga", 0.004, 0.5054, 0.5884], ["Ga", 0.1653, 0.8346, 0.589], ["Ga", 0.9991, 0.0012, 0.5808], ["Ga", 0.1701, 0.3419, 0.5893], ["Ga", 0.3371, 0.675, 0.59], ["Ga", 0.3321, 0.1666, 0.5919], ["Ga", 0.4994, 0.4996, 0.5909], ["Ga", 0.6649, 0.8318, 0.586], ["Ga", 0.5095, 0.0024, 0.5898], ["Ga", 0.6651, 0.3345, 0.59], ["Ga", 0.831, 0.6666, 0.5891], ["Ga", 0.8366, 0.1765, 0.5895], ["N", 0.168, 0.6706, 0.575], ["N", 0.3369, 0.0023, 0.5771], ["N", 0.1676, 0.1702, 0.5759], ["N", 0.3378, 0.5065, 0.5761], ["N", 0.5016, 0.8358, 0.5741], ["N", 0.4975, 0.3324, 0.5766], ["N", 0.6656, 0.664, 0.5747], ["N", 0.8338, 0.0069, 0.5753], ["N", 0.6698, 0.1714, 0.5753], ["N", 0.8336, 0.5016, 0.5759], ["N", 0.9979, 0.8333, 0.5747], ["N", 0.0025, 0.3378, 0.5751], ["Ga", 0.1672, 0.6668, 0.5345], ["Ga", 0.3346, 0.0008, 0.5355], ["Ga", 0.1697, 0.1698, 0.534], ["Ga", 0.3351, 0.5021, 0.5351], ["Ga", 0.4988, 0.8334, 0.534], ["Ga", 0.5, 0.3336, 0.5353], ["Ga", 0.6659, 0.6649, 0.5343], ["Ga", 0.8315, 0.0015, 0.5334], ["Ga", 0.6666, 0.1673, 0.5346], ["Ga", 0.8331, 0.4995, 0.5348], ["Ga", 0.9997, 0.8308, 0.5334], ["Ga", 0.0004, 0.3341, 0.5344], ["N", 0.0, 0.5, 0.5208], ["N", 0.1667, 0.8333, 0.5208], ["N", 0.0, 0.0, 0.5208], ["N", 0.1667, 0.3333, 0.5208], ["N", 0.3333, 0.6667, 0.5208], ["N", 0.3333, 0.1667, 0.5208], ["N", 0.5, 0.5, 0.5208], ["N", 0.6667, 0.8333, 0.5208], ["N", 0.5, 0.0, 0.5208], ["N", 0.6667, 0.3333, 0.5208], ["N", 0.8333, 0.6667, 0.5208], ["N", 0.8333, 0.1667, 0.5208], ["Ga", 0.0, 0.5, 0.4798], ["Ga", 0.1667, 0.8333, 0.4798], ["Ga", 0.0, 0.0, 0.4798], ["Ga", 0.1667, 0.3333, 0.4798], ["Ga", 0.3333, 0.6667, 0.4798], ["Ga", 0.3333, 0.1667, 0.4798], ["Ga", 0.5, 0.5, 0.4798], ["Ga", 0.6667, 0.8333, 0.4798], ["Ga", 0.5, 0.0, 0.4798], ["Ga", 0.6667, 0.3333, 0.4798], ["Ga", 0.8333, 0.6667, 0.4798], ["Ga", 0.8333, 0.1667, 0.4798], ["N", 0.1667, 0.6667, 0.4663], ["N", 0.3333, 1.0, 0.4663], ["N", 0.1667, 0.1667, 0.4663], ["N", 0.3333, 0.5, 0.4663], ["N", 0.5, 0.8333, 0.4663], ["N", 0.5, 0.3333, 0.4663], ["N", 0.6667, 0.6667, 0.4663], ["N", 0.8333, 1.0, 0.4663], ["N", 0.6667, 0.1667, 0.4663], ["N", 0.8333, 0.5, 0.4663], ["N", 0.0, 0.8333, 0.4663], ["N", 1.0, 0.3333, 0.4663], ["Ga", 0.1667, 0.6667, 0.4253], ["Ga", 0.3333, 1.0, 0.4253], ["Ga", 0.1667, 0.1667, 0.4253], ["Ga", 0.3333, 0.5, 0.4253], ["Ga", 0.5, 0.8333, 0.4253], ["Ga", 0.5, 0.3333, 0.4253], ["Ga", 0.6667, 0.6667, 0.4253], ["Ga", 0.8333, 1.0, 0.4253], ["Ga", 0.6667, 0.1667, 0.4253], ["Ga", 0.8333, 0.5, 0.4253], ["Ga", 0.0, 0.8333, 0.4253], ["Ga", 1.0, 0.3333, 0.4253], ["N", 0.0, 0.5, 0.4118], ["N", 0.1667, 0.8333, 0.4118], ["N", 0.0, 0.0, 0.4118], ["N", 0.1667, 0.3333, 0.4118], ["N", 0.3333, 0.6667, 0.4118], ["N", 0.3333, 0.1667, 0.4118], ["N", 0.5, 0.5, 0.4118], ["N", 0.6667, 0.8333, 0.4118], ["N", 0.5, 0.0, 0.4118], ["N", 0.6667, 0.3333, 0.4118], ["N", 0.8333, 0.6667, 0.4118], ["N", 0.8333, 0.1667, 0.4118], ["Ga", 0.0, 0.5, 0.3708], ["Ga", 0.1667, 0.8333, 0.3708], ["Ga", 0.0, 0.0, 0.3708], ["Ga", 0.1667, 0.3333, 0.3708], ["Ga", 0.3333, 0.6667, 0.3708], ["Ga", 0.3333, 0.1667, 0.3708], ["Ga", 0.5, 0.5, 0.3708], ["Ga", 0.6667, 0.8333, 0.3708], ["Ga", 0.5, 0.0, 0.3708], ["Ga", 0.6667, 0.3333, 0.3708], ["Ga", 0.8333, 0.6667, 0.3708], ["Ga", 0.8333, 0.1667, 0.3708], ["N", 0.1667, 0.6667, 0.3573], ["N", 0.3333, 1.0, 0.3573], ["N", 0.1667, 0.1667, 0.3573], ["N", 0.3333, 0.5, 0.3573], ["N", 0.5, 0.8333, 0.3573], ["N", 0.5, 0.3333, 0.3573], ["N", 0.6667, 0.6667, 0.3573], ["N", 0.8333, 1.0, 0.3573], ["N", 0.6667, 0.1667, 0.3573], ["N", 0.8333, 0.5, 0.3573], ["N", 0.0, 0.8333, 0.3573], ["N", 1.0, 0.3333, 0.3573], ["H", 0.3333, 1.0, 0.3359], ["H", 0.1667, 0.1667, 0.3359], ["H", 0.3333, 0.5, 0.3359], ["H", 0.5, 0.8333, 0.3359], ["H", 0.6667, 0.6667, 0.3359], ["H", 0.6667, 0.1667, 0.3359], ["H", 0.8333, 0.5, 0.3359], ["H", 0.0, 0.8333, 0.3359], ["H", 1.0, 0.3333, 0.3359], ["Ga", 0.9982, 0.4939, 0.0027], ["Ga", 0.167, 0.8312, 0.9993], ["Ga", 0.0027, 0.9964, 0.9995], ["Ga", 0.1629, 0.3269, 0.9985], ["Ga", 0.3334, 0.6666, 0.0017], ["Ga", 0.3313, 0.1656, 0.0009], ["Ga", 0.5001, 0.5015, 0.9971], ["Ga", 0.6679, 0.8335, 0.9984], ["Ga", 0.5, 0.9996, 0.0028], ["Ga", 0.6626, 0.3311, 0.0009], ["Ga", 0.8372, 0.6632, 0.9972], ["Ga", 0.8341, 0.1659, 0.9995], ["N", 0.1655, 0.6645, 0.0138], ["N", 0.332, 0.9978, 0.0142], ["N", 0.1655, 0.1636, 0.0137], ["N", 0.3328, 0.4975, 0.0126], ["N", 0.503, 0.8333, 0.014], ["N", 0.4989, 0.3351, 0.0129], ["N", 0.6699, 0.6673, 0.0113], ["N", 0.8345, 0.9992, 0.0123], ["N", 0.6684, 0.1674, 0.0138], ["N", 0.8297, 0.4962, 0.0137], ["N", 0.9991, 0.8286, 0.013], ["N", 0.9993, 0.3274, 0.0143], ["Ga", 0.1667, 0.6671, 0.0546], ["Ga", 0.3323, 0.9994, 0.0547], ["Ga", 0.1662, 0.1665, 0.0543], ["Ga", 0.3333, 0.4988, 0.0537], ["Ga", 0.501, 0.8331, 0.0548], ["Ga", 0.4998, 0.3343, 0.0541], ["Ga", 0.6674, 0.6666, 0.0531], ["Ga", 0.8336, 0.9999, 0.0537], ["Ga", 0.6679, 0.1675, 0.0547], ["Ga", 0.8325, 0.5002, 0.0544], ["Ga", 0.9994, 0.8323, 0.0538], ["Ga", 0.0003, 0.332, 0.0547], ["N", 0.0, 0.5, 0.0679], ["N", 0.1667, 0.8333, 0.0679], ["N", 0.0, 0.0, 0.0679], ["N", 0.1667, 0.3333, 0.0679], ["N", 0.3333, 0.6667, 0.0679], ["N", 0.3333, 0.1667, 0.0679], ["N", 0.5, 0.5, 0.0679], ["N", 0.6667, 0.8333, 0.0679], ["N", 0.5, 0.0, 0.0679], ["N", 0.6667, 0.3333, 0.0679], ["N", 0.8333, 0.6667, 0.0679], ["N", 0.8333, 0.1667, 0.0679], ["Ga", 0.0, 0.5, 0.109], ["Ga", 0.1667, 0.8333, 0.109], ["Ga", 0.0, 0.0, 0.109], ["Ga", 0.1667, 0.3333, 0.109], ["Ga", 0.3333, 0.6667, 0.109], ["Ga", 0.3333, 0.1667, 0.109], ["Ga", 0.5, 0.5, 0.109], ["Ga", 0.6667, 0.8333, 0.109], ["Ga", 0.5, 0.0, 0.109], ["Ga", 0.6667, 0.3333, 0.109], ["Ga", 0.8333, 0.6667, 0.109], ["Ga", 0.8333, 0.1667, 0.109], ["N", 0.1667, 0.6667, 0.1224], ["N", 0.3333, 1.0, 0.1224], ["N", 0.1667, 0.1667, 0.1224], ["N", 0.3333, 0.5, 0.1224], ["N", 0.5, 0.8333, 0.1224], ["N", 0.5, 0.3333, 0.1224], ["N", 0.6667, 0.6667, 0.1224], ["N", 0.8333, 1.0, 0.1224], ["N", 0.6667, 0.1667, 0.1224], ["N", 0.8333, 0.5, 0.1224], ["N", 0.0, 0.8333, 0.1224], ["N", 1.0, 0.3333, 0.1224], ["Ga", 0.1667, 0.6667, 0.1635], ["Ga", 0.3333, 1.0, 0.1635], ["Ga", 0.1667, 0.1667, 0.1635], ["Ga", 0.3333, 0.5, 0.1635], ["Ga", 0.5, 0.8333, 0.1635], ["Ga", 0.5, 0.3333, 0.1635], ["Ga", 0.6667, 0.6667, 0.1635], ["Ga", 0.8333, 1.0, 0.1635], ["Ga", 0.6667, 0.1667, 0.1635], ["Ga", 0.8333, 0.5, 0.1635], ["Ga", 0.0, 0.8333, 0.1635], ["Ga", 1.0, 0.3333, 0.1635], ["N", 0.0, 0.5, 0.1769], ["N", 0.1667, 0.8333, 0.1769], ["N", 0.0, 0.0, 0.1769], ["N", 0.1667, 0.3333, 0.1769], ["N", 0.3333, 0.6667, 0.1769], ["N", 0.3333, 0.1667, 0.1769], ["N", 0.5, 0.5, 0.1769], ["N", 0.6667, 0.8333, 0.1769], ["N", 0.5, 0.0, 0.1769], ["N", 0.6667, 0.3333, 0.1769], ["N", 0.8333, 0.6667, 0.1769], ["N", 0.8333, 0.1667, 0.1769], ["Ga", 0.0, 0.5, 0.218], ["Ga", 0.1667, 0.8333, 0.218], ["Ga", 0.0, 0.0, 0.218], ["Ga", 0.1667, 0.3333, 0.218], ["Ga", 0.3333, 0.6667, 0.218], ["Ga", 0.3333, 0.1667, 0.218], ["Ga", 0.5, 0.5, 0.218], ["Ga", 0.6667, 0.8333, 0.218], ["Ga", 0.5, 0.0, 0.218], ["Ga", 0.6667, 0.3333, 0.218], ["Ga", 0.8333, 0.6667, 0.218], ["Ga", 0.8333, 0.1667, 0.218], ["N", 0.1667, 0.6667, 0.2314], ["N", 0.3333, 1.0, 0.2314], ["N", 0.1667, 0.1667, 0.2314], ["N", 0.3333, 0.5, 0.2314], ["N", 0.5, 0.8333, 0.2314], ["N", 0.5, 0.3333, 0.2314], ["N", 0.6667, 0.6667, 0.2314], ["N", 0.8333, 1.0, 0.2314], ["N", 0.6667, 0.1667, 0.2314], ["N", 0.8333, 0.5, 0.2314], ["N", 0.0, 0.8333, 0.2314], ["N", 1.0, 0.3333, 0.2314], ["H", 0.3333, 1.0, 0.2528], ["H", 0.1667, 0.1667, 0.2528], ["H", 0.3333, 0.5, 0.2528], ["H", 0.5, 0.8333, 0.2528], ["H", 0.6667, 0.6667, 0.2528], ["H", 0.6667, 0.1667, 0.2528], ["H", 0.8333, 0.5, 0.2528], ["H", 0.0, 0.8333, 0.2528], ["H", 1.0, 0.3333, 0.2528], ["O", 0.6271, 0.4329, 0.8877], ["Dy", 0.7128, 0.9941, 0.6528], ["Dy", 0.9407, 0.8329, 0.8778], ["Ga", 0.8506, 0.0603, 0.8584], ["Dy", 0.2013, 0.532, 0.6561], ["O", 0.9189, 0.0326, 0.736], ["O", 0.7878, 0.874, 0.85], ["O", 0.8245, 0.4099, 0.9148], ["Ga", 0.5412, 0.0829, 0.7071], ["O", 0.8462, 0.8407, 0.7826], ["O", 0.1752, 0.3539, 0.6271], ["Dy", 0.9166, 0.2036, 0.7104], ["O", 0.2239, 0.6741, 0.7512], ["O", 0.0923, 0.8078, 0.902], ["Ga", 0.2418, 0.3749, 0.705], ["Dy", 0.3827, 0.922, 0.8789], ["Dy", 0.6839, 0.7028, 0.8163], ["O", 0.696, 0.0796, 0.6938], ["O", 0.141, 0.3065, 0.7368], ["Ga", 0.8855, 0.5294, 0.8283], ["O", 0.9958, 0.2375, 0.7857], ["O", 0.3509, 0.6862, 0.9631], ["O", 0.162, 0.8241, 0.9608], ["O", 0.3613, 0.2905, 0.8524], ["O", 0.9818, 0.4696, 0.9649], ["Dy", 0.9867, 0.6742, 0.6567], ["O", 0.4671, 0.0876, 0.7954], ["O", 0.5035, 0.0032, 0.9636], ["O", 0.5435, 0.4862, 0.8017], ["O", 0.6802, 0.7542, 0.6756], ["O", 0.7898, 0.1665, 0.8393], ["Ga", 0.7672, 0.9213, 0.7601], ["O", 0.403, 0.9348, 0.7287], ["Dy", 0.7781, 0.4382, 0.7189], ["O", 0.9117, 0.3624, 0.7338], ["O", 0.5801, 0.2341, 0.73], ["O", 0.7049, 0.3864, 0.8314], ["O", 0.8275, 0.6741, 0.628], ["Ga", 0.4943, 0.8465, 0.9478], ["O", 0.3019, 0.2688, 0.6857], ["Dy", 0.6722, 0.5322, 0.9308], ["O", 0.47, 0.832, 0.9101], ["Ga", 0.8358, 0.3509, 0.643], ["Dy", 0.6172, 0.803, 0.8841], ["Dy", 0.015, 0.3295, 0.8258], ["O", 0.1926, 0.7147, 0.6772], ["O", 0.1438, 0.8342, 0.6271], ["O", 0.8284, 0.1701, 0.9594], ["O", 0.1845, 0.4402, 0.8585], ["Ga", 0.4833, 0.1437, 0.9466], ["O", 0.8458, 0.6351, 0.9589], ["O", 0.031, 0.1566, 0.8461], ["Ga", 0.8275, 0.3281, 0.9473], ["Dy", 0.7135, 0.2994, 0.8727], ["O", 0.0865, 0.3261, 0.6808], ["O", 0.625, 0.4688, 0.6919], ["O", 0.3966, 0.0711, 0.9133], ["Dy", 0.1631, 0.7843, 0.7213], ["O", 0.5214, 0.5039, 0.6299], ["O", 0.1505, 0.5481, 0.9131], ["O", 0.7644, 0.7441, 0.9058], ["O", 0.1601, 0.3203, 0.9606], ["Dy", 0.3905, 0.1011, 0.7567], ["Ga", 0.6678, 0.673, 0.6413], ["Dy", 0.8603, 0.0134, 0.9357], ["Dy", 0.9865, 0.7494, 0.7795], ["O", 0.5278, 0.6143, 0.855], ["O", 0.3308, 0.7009, 0.6276], ["O", 0.015, 0.8138, 0.6906], ["O", 0.5115, 0.863, 0.8518], ["O", 0.0008, 0.5033, 0.6276], ["O", 0.6846, 0.8299, 0.6235], ["Ga", 0.1221, 0.5535, 0.876], ["Dy", 0.8665, 0.8719, 0.7022], ["O", 0.9451, 0.4616, 0.8585], ["O", 0.3487, 0.5513, 0.6901], ["O", 0.9906, 0.5255, 0.7986], ["O", 0.8408, 0.1926, 0.6291], ["O", 0.2323, 0.7174, 0.8568], ["Ga", 0.3853, 0.4445, 0.7812], ["Dy", 0.5441, 0.5953, 0.7083], ["O", 0.5364, 0.9924, 0.6275], ["O", 0.4228, 0.5443, 0.7482], ["O", 0.0061, 0.9886, 0.9611], ["O", 0.3248, 0.2477, 0.7773], ["Dy", 0.4557, 0.7666, 0.7565], ["O", 0.5161, 0.1189, 0.8534], ["Dy", 0.492, 0.3011, 0.6606], ["O", 0.3109, 0.168, 0.63], ["Dy", 0.3558, 0.6367, 0.8338], ["O", 0.8941, 0.7002, 0.8278], ["O", 0.3665, 0.4282, 0.9022], ["O", 0.6702, 0.3303, 0.6289], ["Dy", 0.1722, 0.9917, 0.9338], ["O", 0.154, 0.9361, 0.7574], ["Dy", 0.5948, 0.0152, 0.8169], ["Dy", 0.3356, 0.8966, 0.6496], ["O", 0.6644, 0.8604, 0.959], ["O", 0.445, 0.0892, 0.6759], ["O", 0.922, 0.0403, 0.6727], ["Dy", 0.1876, 0.2529, 0.8781], ["O", 0.5128, 0.7478, 0.8003], ["O", 0.9273, 0.6446, 0.7404], ["O", 0.5041, 0.5123, 0.9583], ["O", 0.7788, 0.0348, 0.8942], ["Dy", 0.0367, 0.6408, 0.935], ["Dy", 0.2985, 0.4959, 0.9385], ["Dy", 0.4876, 0.2679, 0.82], ["O", 0.6479, 0.3068, 0.96], ["Dy", 0.0941, 0.1392, 0.7671], ["O", 0.8702, 0.4413, 0.6768], ["Dy", 0.1354, 0.1831, 0.6545], ["Dy", 0.083, 0.4564, 0.7637], ["O", 0.0492, 0.0415, 0.9008], ["Ga", 0.4852, 0.4482, 0.873], ["O", 0.2488, 0.4746, 0.7988], ["O", 0.6506, 0.9803, 0.7717], ["O", 0.3372, 0.1527, 0.9626], ["O", 0.6621, 0.7907, 0.7322]]}, "definitions": "The barrier for holes is the channel's valence edge less the insulator's, and that for electrons is the insulator's conduction edge less the channel's. By our own rule, the glass's valence edge passes over one filled level for every 20 anions, which in oxides usually puts it 0.2 to 0.7 eV under the highest, and with nitrogen can put it further. Its conduction edge passes over up to as many empty levels that are spread over fewer than ten atoms.", "notes_on_the_results": {"known_limit": "Against 12 measured cases on GaN and SiC, ten of this method's conduction edges were within about 0.8 eV, as often high as low. MgO's was about 3 eV too low, and that of an oxide of Al and Ti 1.5 eV too high. So a change in the barrier for electrons between insulators was no better than predicting none. Where our DFT code holds a lanthanide's 4f shell in the core, it uses pslibrary's PAW files with an added f projector. That projector was set by agreement with VASP, so a repeat in VASP isn't wholly independent. "}, "run_times": ["r²SCAN and HSE06 on the channel's crystal in our DFT code (4 atoms): 11 s on 16 vCPUs (Intel Xeon).", "melt, quench and vibrations of the glass with PET-MAD, 6 runs (100 atoms): 1,215 to 1,821 s each on 4 vCPUs (AMD EPYC, Intel Xeon).", "r²SCAN relaxation of the glass in our DFT code, 6 runs (100 atoms): 254 to 564 s each on 16 vCPUs (AMD EPYC, Intel Xeon).", "levels of the glass in our DFT code, once with HSE06 and twice with dielectric-dependent PBE0, 6 runs (100 atoms): 234 to 419 s each on 16 vCPUs (AMD EPYC).", "melt and quench of the insulator on the channel with PET-MAD, 10 runs (287 atoms): 783 to 1,581 s each on 16 vCPUs (AMD EPYC, Intel Xeon).", "r²SCAN relaxation of the stack in our DFT code, 10 runs (377 atoms): 575 to 820 s each on 16 vCPUs (AMD EPYC, Intel Xeon)."]}